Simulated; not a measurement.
{"formula": "Sr16Mn8O29", "space_group": "P1", "property": "orbital make-up of the electronic states", "method": {"name": "r²SCAN+U (U = 1.7 eV on Mn), with Löwdin's projections of the states", "program": "our DFT code", "known_error": "In our tests on eleven compounds of Cr to Ni, VASP's U, which acts on other orbitals than our DFT code's, gave the d states 1 to 9 points more of the valence edge, in one made the lowest empty state another band's, and moved the d states' centre up by up to 0.4 eV and the anion's p down by up to 0.6 in the five where those were compared, while another choice of orbitals often changes a share by 10 to 60% of itself."}, "notes": ["Our DFT code projects the states on free atoms' orbitals, made orthogonal by Löwdin's method, and our own script averages over energy, so counts and shares are approximate.", "A shell's centre is the mean energy of the middle 80% of its filled states, over all its element's atoms, and its marks are the means around their 10% and 90% points. Its count includes its share of the bonds, so a formally empty shell has one too.", "What a shell has below the lowest energy that is counted, as in the 2s bands of N, O and F, is left out, so its count can be short.", "Energies are from the valence-band top, and states are counted down to −12 eV. A shell may have gaps between its marks, so its centre is a mean and needn't be a level. Weight in a distant band can pull a mark far out, and the centre too.", "The U lowers the filled states of the shell that it acts on and raises the empty ones, so these figures depend on its size.", "The shares of the highest filled and the lowest empty state are means over any states that are degenerate with them. Those within 0.3 eV can differ, since a flatter band nearby can outweigh that state.", "The rest of the states lies in shells that aren't named, such as most elements' outer s, or in no orbital, as between the atoms. Most metals' empty p shells aren't projected on, so their neighbours' counts and shares take in part of that weight.", "The empty d shell of Sr is projected on for the shares, and not for the counts.", "The d shell of Sr is wide enough to take in part of the neighbours' states, so its weight in the filled states can be too high.", "The remaining notes are on the crystal's structure and ground state.", "In our tests on oxides, the gap in r²SCAN with a U missed measured ones by 0.5 eV on average, and was about as often too wide as too narrow.", "r²SCAN+U can choose the wrong magnetic order, or give one to a crystal that really has none."], "caution": "The crystal's structure or ground state is in some doubt; see the notes after the results.", "values": {"filled_shells": {"Mn 3d": {"electrons_per_atom": 4.9, "centre_eV": -3.49, "lower_mark_eV": -5.3, "upper_mark_eV": -0.8}, "O 2p": {"electrons_per_atom": 5.2, "centre_eV": -2.19, "lower_mark_eV": -4.5, "upper_mark_eV": -0.7}}, "shares_within_0.3_eV_of_the_valence_band_top_percent": {"O 2p": 55, "Mn 3d": 35, "Sr 4d": 3, "the rest": 7}, "shares_within_0.3_eV_of_the_conduction_band_bottom_percent": {"Mn 3d": 59, "O 2p": 28, "Sr 4d": 3, "the rest": 10}, "shares_of_the_highest_filled_state_percent": {"O 2p": 54, "Mn 3d": 35, "Sr 4d": 3, "the rest": 8}, "shares_of_the_lowest_empty_state_percent": {"Mn 3d": 62, "O 2p": 25, "Sr 4d": 3, "the rest": 10}}, "structure": {"cell": {"a": 6.829, "b": 10.244, "c": 10.803, "alpha": 90.12, "beta": 90.06, "gamma": 104.39}, "sites": [["Sr", "1a", 0, 0, 0], ["Sr", "1a", 0.0031, 0.9868, 0.5052], ["Sr", "1a", 0.1775, 0.5864, 0.2625], ["Sr", "1a", 0.1966, 0.6032, 0.765], ["Sr", "1a", 0.2336, 0.231, 0.2506], ["Sr", "1a", 0.2566, 0.2436, 0.7556], ["Sr", "1a", 0.4243, 0.8469, 0.5083], ["Sr", "1a", 0.4464, 0.8504, 0.0034], ["Sr", "1a", 0.4817, 0.493, 0.512], ["Sr", "1a", 0.5067, 0.491, 0.01], ["Sr", "1a", 0.6766, 0.0841, 0.2491], ["Sr", "1a", 0.6817, 0.1011, 0.7543], ["Sr", "1a", 0.7359, 0.7343, 0.2607], ["Sr", "1a", 0.754, 0.7502, 0.764], ["Sr", "1a", 0.9284, 0.3508, 0.0065], ["Sr", "1a", 0.9446, 0.3374, 0.5082], ["Mn", "1a", 0.2128, 0.9153, 0.253], ["Mn", "1a", 0.2171, 0.921, 0.7595], ["Mn", "1a", 0.463, 0.1677, 0.006], ["Mn", "1a", 0.4708, 0.1692, 0.5055], ["Mn", "1a", 0.7111, 0.4151, 0.2613], ["Mn", "1a", 0.7202, 0.4201, 0.755], ["Mn", "1a", 0.9581, 0.665, 0.5085], ["Mn", "1a", 0.9725, 0.6725, 0.0078], ["O", "1a", 0.081, 0.7852, 0.6406], ["O", "1a", 0.083, 0.7872, 0.3686], ["O", "1a", 0.105, 0.8057, 0.8946], ["O", "1a", 0.1811, 0.5826, 0.5182], ["O", "1a", 0.2142, 0.6006, 0.018], ["O", "1a", 0.2276, 0.2493, 0.0065], ["O", "1a", 0.2474, 0.2538, 0.4965], ["O", "1a", 0.3286, 0.0307, 0.1207], ["O", "1a", 0.3331, 0.036, 0.6332], ["O", "1a", 0.3464, 0.0525, 0.8748], ["O", "1a", 0.355, 0.0552, 0.3773], ["O", "1a", 0.4355, 0.8269, 0.2478], ["O", "1a", 0.4525, 0.8436, 0.7581], ["O", "1a", 0.471, 0.4831, 0.2682], ["O", "1a", 0.4962, 0.5072, 0.7495], ["O", "1a", 0.5781, 0.284, 0.142], ["O", "1a", 0.5889, 0.2944, 0.8905], ["O", "1a", 0.6056, 0.3056, 0.6195], ["O", "1a", 0.6988, 0.0931, 0.0047], ["O", "1a", 0.7109, 0.096, 0.4976], ["O", "1a", 0.721, 0.7375, 0.5163], ["O", "1a", 0.748, 0.7572, 0.0163], ["O", "1a", 0.8163, 0.5204, 0.4042], ["O", "1a", 0.8502, 0.549, 0.8674], ["O", "1a", 0.8532, 0.5554, 0.1361], ["O", "1a", 0.9321, 0.3286, 0.2658], ["O", "1a", 0.9616, 0.3494, 0.7485], ["O", "1a", 0.9705, 0.9831, 0.2447], ["O", "1a", 0.9809, -0.0006, 0.7562]], "relaxed_in": "r²SCAN+U (U = 1.7 eV on Mn)", "starting_structure": "a calculated one from the Materials Project"}, "ground_state": {"method": "r²SCAN+U", "program": "our DFT code", "energy_above_hull_meV_per_atom": 0, "magnetic_order": "ferrimagnetic"}, "notes_on_the_results": {"notes": ["The remaining notes are on the crystal's structure and ground state.", "Its opposed Mn moments are equal, as in an antiferromagnet, and it counts as ferrimagnetic only because no symmetry relates their sites.", "The electrons with a U may settle in several states, and this is the lowest that a search found in this cell."]}, "run_times": {"this_property": ["Our DFT code, r²SCAN+U single point with density of states, 2 runs (53 atoms, 36 k-points, 270-point k-mesh for the density of states, spin-polarised): 26 to 29 min each on 16 vCPUs (AMD EPYC).", "Of these, the runs added for the analysis of the shells (methods run: r²SCAN+U) used 6.8 vCPU-hours.", "Of these, the runs added for the analysis of the band edges (methods run: r²SCAN+U) used 7.8 vCPU-hours.", "A calculation may also rest on runs that weren't added for it."]}}